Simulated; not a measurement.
{"material": "P6₃/mmc AuSn(10-11) on I4/mcm Hf₂Ge(101)", "family": "joints between two conductors", "design": {"substrate": "Hf2Ge", "film": "AuSn", "fit": 1}, "method": "One abrupt interface between two stoichiometric slabs in vacuum, at 0 K, with the film strained to the substrate. Indices are on the axes of each space group's standard setting. Each crystal was relaxed beforehand in r²SCAN+rVV10 in VASP. The learned potential PET-MAD ranked its faces and endings, and with D3 chose the arrangement, and but for magnetic metals and some other magnets set the film's thinning and inner displacements and each slab's far face, which DFT holds as they are. r²SCAN+rVV10 in our DFT code (PAW, 480 eV, dipole correction) relaxed up to 6 Å on each side of the interface, and the same atoms of each slab alone, for up to three pairs of endings. The values are those of the pair with the highest work of separation less the cost of its two cuts, which is the potential's less what the bare slabs gain in DFT.", "check_against_measurements": {"summary": "The works were compared with published values for 30 pairs. The 6 pairs of solid elements, whose values rest on estimated surface energies, were 0.27 J/m² off (root mean square), but the 24 of a metal on a carbide, nitride or boride, mostly measured as liquid drops and then raised by 28% (the median by which the solid metals' calculated surface energies exceed their liquids' measured surface tensions), were 1.3 J/m² too high on average, and their differences hardly beat predicting none (1.15 against 1.26 J/m²). The work functions of 41 faces, nearly all of elements, were 0.31 eV off, and 0.11 eV too low on average. Works between other compounds, and the distance, are unchecked. About a fifth of the library was added after this comparison: most of its magnets, ordered alloys and semimetals, every crystal of over 24 atoms, and those with Pr, Nd or a noble gas.", "properties": {"work of separation": {"bar": "missed, with an error in a change of 1.18 J/m², against a bar of 0.45 and 1.44 for predicting no change", "least_change_taken_as_resolved": "1.45 J/m²"}, "contact potential": {"bar": "missed, with an error in a change of 0.41 eV, against a bar of 0.30 and 0.82 for predicting no change", "least_change_taken_as_resolved": "0.45 eV"}}}, "warnings": ["Nothing tests how far the two crystals would react in time, or whether this interface could be grown. Other faces, endings or oxygen contents can give very different values."], "caution": "Some of these results are doubtful; see the notes after them.", "substrate": {"formula": "Hf2Ge", "space_group": "I4/mcm", "lattice_lengths_A": [6.576, 6.576, 5.258], "face": "(101)", "cells_in_the_ending": 1, "outer_planes_before_relaxing": "Hf, Ge at 0.4 Å, Hf at 0.8 Å, Hf at 2.1 Å", "on_the_relaxed_bare_face": "each element's outermost atom lies at a depth of 0.0 Å for Hf and 0.0 Å for Ge", "bare_work_function_eV": 3.57}, "film": {"formula": "AuSn", "space_group": "P6_3/mmc", "lattice_lengths_A": [4.334, 4.334, 5.586], "face": "(10-11)", "cells_in_the_ending": 1, "outer_planes_before_relaxing": "Au, AuSn at 1.4 Å, Sn at 1.8 Å", "on_the_relaxed_bare_face": "each element's outermost atom lies at a depth of 0.0 Å for Au and 0.8 Å for Sn", "note": "The lattice lengths are the unstrained crystal's, and the bare levels the strained film's.", "bare_work_function_eV": 4.63}, "fit": "4 cells of AuSn(10-11) on 4 of Hf₂Ge(101), with [1-210] along [10-1], in 110.7 Å² and 136 atoms; the film is strained by −2.3% and −2.9% in the plane and +3.8% along its normal", "values": {"work_of_separation_J_per_m2": 2.82, "shortest_distance_across_A": 2.58, "contact_potential_eV": 1.07}, "standard_errors": {}, "definitions": {"work_of_separation_J_per_m2": "The energy to part the interface into two relaxed slabs, with the film still strained.", "shortest_distance_across_A": "The shortest distance between an atom of the substrate and one of the film.", "contact_potential_eV": "The film's work function less the substrate's, on the bare faces that join."}, "search": ["the learned potential PET-MAD, with D3's dispersion, relaxed 32 placings of 2 pairs of endings, and has a work of separation of 2.79 J/m² for this one", "Hf₂Ge ends, before relaxing and in one cell of its face, in Hf, Ge at 0.4 Å, Hf at 0.8 Å, Hf at 2.1 Å", "AuSn ends, before relaxing and in one cell of its face, in Au, AuSn at 1.4 Å, Sn at 1.8 Å"], "other_endings": ["in the same DFT with AuSn ending in AuSn, Sn at 0.5 Å, Au at 1.8 Å, which ranks 0.38 J/m² behind: contact potential +0.82 eV and work of separation 2.44 J/m², with a bare work function of 4.38 eV for AuSn and Au–Ge nearest across (its joined cell's furthest atom, of Au, moved 2.29 Å; less sure, for a rearranged joined cell and the start of a reaction or of mixing)"], "bonding": "shortest distance across 2.58 Å (Au–Ge, the film's atom first); contacts within 1.17 times their covalent radii and 0.7 Å of both atoms' shortest: Au–Ge 6.3 per nm² at 2.58–2.82 Å, Au–Hf 21.7 per nm² at 2.71–3.51 Å, Sn–Hf 9.9 per nm² at 2.80–3.44 Å, Sn–Ge 0.9 per nm² at 2.93 Å", "structure": {"cell_A": [[6.635, 5.182, 0.0], [-8.095, 10.365, 0.0], [0.0, 0.0, 38.4]], "symbols": "Hf Ge Hf Hf Ge Hf Hf Ge Hf Hf Ge Hf Hf Ge Hf Hf Ge Hf Hf Ge Hf Hf Ge Hf Hf Ge Hf Hf Ge Hf Hf Ge Hf Hf Ge Hf Hf Ge Hf Hf Ge Hf Hf Ge Hf Hf Ge Hf Hf Ge Hf Hf Ge Hf Hf Ge Hf Hf Ge Hf Hf Ge Hf Hf Ge Hf Hf Ge Hf Hf Ge Hf Sn Au Sn Au Sn Au Sn Au Sn Au Sn Au Sn Au Sn Au Sn Au Sn Au Sn Au Sn Au Sn Au Sn Au Sn Au Sn Au Sn Au Sn Au Sn Au Sn Au Sn Au Sn Au Sn Au Sn Au Sn Au Sn Au Sn Au Sn Au Sn Au Sn Au Sn Au Sn Au", "substrate_atoms": 72, "positions_from_the_learned_potential_A": [[1.76, 8.32, 7.55], [-3.62, 5.62, 7.62], [-0.99, 6.29, 8.28], [-0.9, 8.94, 9.41], [1.79, 9.76, 9.87], [-3.43, 6.97, 10.22], [-0.93, 6.32, 11.52], [0.48, 8.72, 11.89], [-2.19, 9.51, 12.29], [-3.48, 6.92, 13.55], [-0.81, 7.72, 13.94], [0.62, 10.1, 14.33], [-2.25, 9.47, 15.62], [-2.11, 6.71, 15.99], [0.58, 7.5, 16.35], [0.56, 10.11, 17.77], [-3.44, 5.63, 18.02], [-2.24, 8.13, 18.41], [-3.58, 8.32, 7.55], [-2.33, 10.8, 7.62], [0.3, 11.47, 8.28], [-6.24, 8.94, 9.41], [-3.55, 9.76, 9.87], [-2.14, 12.15, 10.22], [0.36, 11.5, 11.52], [-4.86, 8.72, 11.89], [-0.9, 14.69, 12.29], [-2.19, 12.1, 13.53], [0.48, 12.89, 13.94], [-4.73, 10.11, 14.32], [-0.95, 14.66, 15.61], [-0.8, 11.83, 15.95], [-4.77, 7.49, 16.34], [-4.73, 10.13, 17.61], [-2.08, 10.82, 18.1], [-0.74, 13.26, 18.25], [-2.29, 13.5, 7.55], [0.43, 0.43, 7.62], [-5.04, 11.47, 8.28], [3.15, 3.76, 9.41], [5.84, 4.58, 9.87], [0.62, 1.79, 10.22], [-4.98, 11.5, 11.52], [-3.57, 13.9, 11.89], [1.86, 4.33, 12.29], [0.57, 1.74, 13.54], [3.23, 2.54, 13.95], [4.64, 4.94, 14.36], [1.83, 4.32, 15.64], [-6.14, 11.89, 15.98], [-3.44, 12.69, 16.31], [4.64, 4.96, 17.77], [-7.39, 10.8, 18.12], [1.97, 2.86, 18.43], [0.47, 3.14, 7.55], [1.72, 5.62, 7.62], [4.35, 6.29, 8.28], [-2.19, 3.76, 9.41], [0.5, 4.58, 9.87], [1.91, 6.97, 10.22], [4.41, 6.32, 11.52], [-0.81, 3.54, 11.89], [3.15, 9.51, 12.29], [1.87, 6.92, 13.57], [4.52, 7.71, 13.95], [-0.69, 4.93, 14.34], [3.11, 9.47, 15.63], [3.24, 6.72, 16.08], [-0.7, 2.29, 16.32], [-0.67, 4.97, 17.56], [1.99, 5.6, 18.17], [3.04, 8.14, 18.58], [-0.06, 1.75, 30.85], [0.4, 4.57, 30.46], [-2.29, 4.6, 30.38], [1.94, 2.6, 28.98], [0.45, 4.5, 27.62], [-2.32, 4.64, 27.4], [-1.8, 7.39, 27.11], [-0.92, 2.84, 25.75], [-2.53, 4.83, 24.57], [0.49, 0.96, 24.27], [0.97, 3.76, 23.85], [-0.57, 5.61, 22.59], [0.78, 1.49, 21.49], [0.84, 4.48, 20.45], [-0.9, 2.59, 19.26], [-3.58, 12.67, 19.21], [-2.45, 8.23, 30.85], [-1.98, 11.05, 30.46], [-4.68, 11.08, 30.38], [-0.45, 9.08, 28.98], [-1.93, 10.98, 27.62], [-4.71, 11.12, 27.4], [3.9, 3.51, 27.11], [-3.31, 9.31, 25.75], [-4.81, 11.21, 24.45], [-1.84, 7.51, 24.23], [-1.31, 10.25, 23.81], [-2.97, 11.95, 22.39], [-2.58, 7.74, 21.51], [-1.2, 9.91, 20.52], [-4.41, 10.27, 20.64], [0.29, 7.45, 19.21], [3.25, 4.34, 30.85], [3.72, 7.16, 30.46], [1.03, 7.19, 30.38], [5.26, 5.19, 28.98], [3.77, 7.09, 27.62], [1.0, 7.23, 27.4], [1.51, 9.98, 27.11], [2.39, 5.43, 25.75], [0.93, 7.43, 24.43], [3.75, 3.56, 24.11], [4.33, 6.42, 23.88], [-2.78, 3.72, 22.07], [3.44, 3.79, 21.31], [4.38, 6.35, 21.1], [1.75, 6.99, 21.5], [-1.93, 14.8, 20.26], [0.86, 10.82, 30.85], [-5.3, 8.45, 30.46], [-1.36, 13.67, 30.38], [-3.77, 6.49, 28.98], [-5.25, 8.39, 27.62], [-1.39, 13.71, 27.4], [0.58, 0.92, 27.11], [0.01, 11.9, 25.75], [-1.62, 13.78, 24.46], [1.46, 10.04, 23.75], [-4.7, 7.6, 23.87], [-6.23, 9.47, 22.62], [1.62, 10.14, 20.82], [-4.9, 7.57, 19.32], [-0.52, 12.6, 21.14], [-1.89, 5.51, 20.07]], "relaxed_positions_A": [[1.76, 8.32, 7.55], [-3.62, 5.62, 7.62], [-0.99, 6.29, 8.28], [-0.9, 8.94, 9.41], [1.79, 9.76, 9.87], [-3.43, 6.97, 10.22], [-0.93, 6.32, 11.52], [0.48, 8.72, 11.89], [-2.19, 9.51, 12.29], [-3.49, 6.92, 13.58], [-0.82, 7.71, 13.96], [0.6, 10.09, 14.35], [-2.26, 9.45, 15.66], [-2.13, 6.69, 16.04], [0.57, 7.49, 16.36], [0.52, 10.1, 17.8], [-3.47, 5.57, 18.06], [-2.19, 8.11, 18.48], [-3.58, 8.32, 7.55], [-2.33, 10.8, 7.62], [0.3, 11.47, 8.28], [-6.24, 8.94, 9.41], [-3.55, 9.76, 9.87], [-2.14, 12.15, 10.22], [0.36, 11.5, 11.52], [-4.86, 8.72, 11.89], [-0.9, 14.69, 12.29], [-2.19, 12.11, 13.55], [0.47, 12.88, 13.96], [-4.74, 10.11, 14.34], [-0.95, 14.64, 15.63], [-0.81, 11.83, 15.99], [-4.78, 7.47, 16.36], [-4.76, 10.12, 17.65], [-2.11, 10.8, 18.15], [-0.73, 13.25, 18.3], [-2.29, 13.5, 7.55], [0.43, 0.43, 7.62], [-5.04, 11.47, 8.28], [3.15, 3.76, 9.41], [5.84, 4.58, 9.87], [0.62, 1.79, 10.22], [-4.98, 11.5, 11.52], [-3.57, 13.9, 11.89], [1.86, 4.33, 12.29], [0.56, 1.75, 13.56], [3.22, 2.53, 13.96], [4.63, 4.92, 14.37], [1.83, 4.29, 15.66], [-6.16, 11.88, 16.02], [-3.46, 12.66, 16.33], [4.64, 4.93, 17.74], [-7.41, 10.78, 18.14], [1.97, 2.81, 18.5], [0.47, 3.14, 7.55], [1.72, 5.62, 7.62], [4.35, 6.29, 8.28], [-2.19, 3.76, 9.41], [0.5, 4.58, 9.87], [1.91, 6.97, 10.22], [4.41, 6.32, 11.52], [-0.81, 3.54, 11.89], [3.15, 9.51, 12.29], [1.86, 6.93, 13.58], [4.52, 7.71, 13.97], [-0.7, 4.92, 14.35], [3.1, 9.44, 15.64], [3.23, 6.7, 16.09], [-0.72, 2.28, 16.36], [-0.67, 4.97, 17.61], [2.0, 5.55, 18.17], [3.08, 8.09, 18.58], [-0.06, 1.65, 30.86], [0.41, 4.47, 30.48], [-2.29, 4.5, 30.39], [1.94, 2.5, 28.99], [0.46, 4.4, 27.63], [-2.32, 4.54, 27.41], [-1.8, 7.29, 27.13], [-0.92, 2.74, 25.76], [-2.5, 4.73, 24.59], [0.49, 0.91, 24.26], [0.96, 3.68, 23.84], [-0.6, 5.52, 22.61], [0.84, 1.44, 21.47], [0.84, 4.57, 20.44], [-0.87, 2.59, 19.31], [-3.56, 12.66, 19.21], [-2.45, 8.13, 30.86], [-1.98, 10.95, 30.48], [-4.68, 10.98, 30.39], [-0.45, 8.98, 28.99], [-1.93, 10.88, 27.63], [-4.71, 11.02, 27.41], [3.9, 3.41, 27.13], [-3.31, 9.21, 25.76], [-4.8, 11.17, 24.51], [-1.81, 7.43, 24.26], [-1.3, 10.16, 23.81], [-2.93, 11.97, 22.42], [-2.69, 7.66, 21.57], [-1.39, 9.93, 20.74], [-4.42, 10.26, 20.65], [0.36, 7.46, 19.22], [3.25, 4.24, 30.86], [3.72, 7.06, 30.48], [1.03, 7.09, 30.39], [5.26, 5.09, 28.99], [3.77, 6.99, 27.63], [1.0, 7.13, 27.41], [1.52, 9.89, 27.13], [2.4, 5.33, 25.76], [0.93, 7.39, 24.5], [3.77, 3.52, 24.1], [4.29, 6.35, 23.92], [-2.89, 3.81, 21.99], [3.42, 3.77, 21.31], [4.38, 6.4, 21.17], [1.73, 6.98, 21.62], [-2.02, 14.78, 20.29], [0.87, 10.72, 30.86], [-5.3, 8.36, 30.48], [-1.36, 13.57, 30.39], [-3.77, 6.39, 28.99], [-5.25, 8.29, 27.63], [-1.39, 13.61, 27.41], [0.59, 0.82, 27.13], [0.01, 11.81, 25.76], [-1.6, 13.75, 24.48], [1.49, 9.99, 23.86], [-4.69, 7.55, 23.9], [-6.18, 9.46, 22.65], [1.46, 10.09, 20.81], [-4.87, 7.54, 19.31], [-0.47, 12.61, 21.16], [-1.85, 5.56, 20.07]], "largest_force_eV_per_A": 0.062}, "notes_on_the_results": {"warnings": ["The joined cell has rearranged, moving an atom of Au in AuSn by 2.3 Å, and another search could end elsewhere."]}, "run_times": ["structure search with the learned potential PET-MAD and D3 (136 atoms): 521 s on 16 vCPUs (AMD EPYC).", "r²SCAN+rVV10 relaxation of a slab in our DFT code, 5 runs (64 to 136 atoms): 58 to 523 s each on 16 vCPUs (AMD EPYC, Intel Xeon).", "r²SCAN+rVV10 single point of a slab in our DFT code, 2 runs (136 atoms): 322 to 403 s each on 60 vCPUs (AMD EPYC, Intel Xeon).", "r²SCAN+rVV10 single point of a slab in our DFT code, 3 runs (64 to 72 atoms): 57 to 157 s each on 16 vCPUs (AMD EPYC)."]}